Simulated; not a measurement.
{"formula": "Ca3Au8In", "space_group": "R3m", "property": "optical response and colour of a metal", "method": {"name": "r²SCAN", "program": "dft", "known_error": "In our tests on 21 metals, its reflectance near 633 nm missed the measured one by 4 percentage points in the median, but by 19 to 28 in copper, TiN and AuAl₂, and in an earlier test by 38 in VN."}, "notes": ["The spectrum is that of independent particles, without local fields or spin–orbit coupling. The free electrons' damping isn't calculated, but taken as 0.1 eV. The transitions between bands are smeared by 0.1 eV, and their lifetimes, which would smooth peaks and dips, are left out.", "A reflectance is a flat surface's at normal incidence, and the colour is that of its mirror reflection in daylight. They and ε are means over polarisations. The film is free-standing and has that mean ε, and the sunlight is AM1.5G. The sphere is far smaller than the wavelength, and a value for a range is a mean over photon energy.", "r²SCAN puts the filled d bands of Au too high, so any transitions from them begin too low, in a true metal by some tenths of an eV.", "The lowest plasmon is taken as the first energy at which ε₁ rises through zero with an ε₂ under 2, or under 5 if that zero is sharp. The strongest peak of energy loss can lie far higher. Over 8 eV ε₁ often grazes zero, so the plasmon can be many eV wide, and another zero could have counted. Its energy hasn't been tested against measurement."], "values": {"unscreened_plasma_energy_of_free_electrons_eV": 3.55, "least_unscreened_plasma_energy_over_polarisations_eV": 3.35, "polarisation_of_plasmon_and_onset": "along c", "lowest_plasmon_eV": 9.0, "interband_onset_eV": null, "reflectance_percent": {"450 nm": 55, "550 nm": 55, "633 nm": 67, "650 nm": 69}, "permittivity_at_633_nm": {"ε1": -9.4, "ε2": 10}, "interband_ε2": {"0.5 eV": 141, "0.75 eV": 70, "1 eV": 41, "1.25 eV": 30, "1.5 eV": 18, "2 eV": 9.6, "3 eV": 8.0, "5 eV": 5.0}, "plasmonic_quality_−ε1/ε2_at_633_nm": 0.94, "colour_CIELAB": {"L*": 80, "a*": 6, "b*": 3, "C*": 6}, "sunlight_absorbed_by_an_opaque_piece_percent": 31, "daylight_through_a_10_nm_film_percent": 37, "width_of_hyperbolic_range_eV": 0.0, "absorption_of_a_small_sphere_in_water_um2_per_um3": {"400 to 700 nm": 25, "700 to 1350 nm": 3.9}, "mean_interband_ε2_from_800_to_2500_nm": 53}, "structure": {"cell": {"a": 5.6, "c": 27.66}, "sites": [["Ca", "3a", 0, 0, 0], ["Ca", "3a", 0, 0, 0.1293], ["Ca", "3a", 0, 0, 0.5144], ["Au", "3a", 0, 0, 0.3184], ["Au", "3a", 0, 0, 0.8186], ["Au", "9b", 0.1655, 0.8345, 0.4032], ["Au", "9b", 0.168, 0.832, 0.9007], ["In", "3a", 0, 0, 0.6369]], "relaxed_in": "r²SCAN", "starting_structure": "a calculated one from the Alexandria database"}, "ground_state": {"method": "r²SCAN", "program": "dft", "energy_above_hull_meV_per_atom": 93, "magnetic_order": "none"}, "notes_on_the_results": {"notes": ["The free electrons' plasma energy is 3.55 eV (3.4 across c and 3.9 along c). The plasmon is given for light polarised along c, where the crystal conducts best. With the transitions between bands, the lowest plasmon lies at 9.00 eV, where that polarisation's ε₁ rises through zero and ε₂, with the free electrons' part, is 1.9.", "For light polarised along c, the ε₂ of the transitions between bands is already over 1 at 0.3 eV, the lowest energy that is looked at, so no onset is given. A clear window, in which it stays under 1 just above the plasmon, is looked for only where the plasmon lies under 5 eV.", "At 633 nm, depending on the polarisation, it reflects 65% across c and 69% along c, a contrast of 4 points.", "The absorption of a small sphere of it in water has no strong, clear peak between 0.5 and 5 eV, but rises to 76 μm² per μm³ by 5 eV. The sphere's plasmon needs ε₁ near −3.5 and a small ε₂."]}, "run_times": {"this_property": ["r²SCAN single point with independent-particle optics (12 atoms, 256 k-points, 186 bands, k·p interpolation between the k-points): 4.8 min on 4 vCPUs (Intel Xeon)."]}}